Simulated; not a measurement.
{"reaction": "Pt(CO)3(PH3) → Pt(CO)2(PH3) + CO", "what": "Loss of CO from tricarbonyl(phosphine)platinum as a neutral molecule, in the gas", "ligands": {"CO": "carbonyl", "PH3": "phosphine"}, "about": "Each species is calculated as one uncharged molecule in vacuum, in its lowest form found, whatever its form in a real solid, liquid or vapour. Molecules are chosen to fill series, and some have never been made.", "series": ["Loss of CO from Pt(CO)3Z (Z neutral) as a neutral molecule, in the gas"], "method": {"program": "The DFT code, in Gaussian basis sets, with all electrons and scalar relativity (X2C).", "structures": "Shapes, conformers and spins were searched with the learned potential OrbMol-v2. The lowest few of each spin were then relaxed in PBE0-D3(BJ), which also gave the harmonic vibrations. That used x2c-TZVPPall on C and H, and the energies' basis on other atoms.", "energies": "Single points on those structures, each with a search for lower electronic states, in x2c-TZVPPall (quadruple zeta from K on) with added diffuse functions, and with no counterpoise correction. Open shells are unrestricted, and so is a singlet where that lowers it. Each species has the spin that is lowest in ωB97M-V, which is the main method. ωB97M(2) is a double hybrid.", "CCSD(T)": "On restricted Hartree–Fock orbitals, in x2c-TZVPPall, plus MP2's change on going to x2c-QZVPPall with added diffuse functions. Hf to Hg instead have cc-pwCVTZ-PP and cc-pwCVQZ-PP, with core potentials. The valence is correlated, with any shells just under it, and the rest is frozen. It isn't extrapolated to a complete basis.", "thermal_terms": "An ideal gas at 1 bar, of rigid rotors with PBE0-D3(BJ)'s unscaled harmonic vibrations. The entropy of modes under about 100 cm⁻¹ is damped by Grimme's formula. Only one conformer counts, so entropies and free energies of floppy molecules are rough. All the methods share these terms, and the spin–orbit shift.", "charges_and_bond_orders": "Intrinsic charges and spin populations come from the DFT code's own form of intrinsic atomic orbitals, and bond orders are Wiberg–Mayer indices in similar orbitals.", "spin_orbit_coupling": "Its shift is that of self-consistent two-component PBE0, in a triple-zeta basis with spin–orbit core potentials on heavy atoms. A light degenerate radical has its first-order lowering instead, and a free F, Cl or Br atom has its hydride's shift plus that lowering (an atom's from the DFT code's built-in PBE atom)."}, "check_against_measurements": "This reaction counts as unchecked, as the check had too few cases like it. On 25 measured binding enthalpies of neutral ligands (mostly CO on transition metals, and amines and ethers on group 13), ωB97M-V is off by a mean of 13 kJ/mol (12%), and misses the marks that were set beforehand.", "check_of_the_search": "Of 139 random reactions that were searched again, with 2.5 times the effort and other random starts, 0 of 263 species and 2 of 32 saddles came out over 4 kJ/mol lower. The largest fall in a barrier was 41 kJ/mol (13%). The reaction enthalpies moved by a mean of 0.1 kJ/mol (0.04%). That leaves out 1 whose repeat hadn't ended.", "products_less_reactants": {"enthalpy_at_298_K_kJ_per_mol": {"ωB97M-V": 55.9, "PBE0-D3(BJ)": 74.6, "r²SCAN-D4": 83.4, "ωB97M(2)": 68.2, "CCSD(T)": 54.1}, "agreement": "The 5 values agree on its sign. They span 29 kJ/mol, or 52% of ωB97M-V's.", "its_parts_kJ_per_mol": {"ωB97M-V electronic energy": 60.6, "spin–orbit shift": 1.1, "PBE0-D3(BJ) zero-point energy": -8.1, "heating to 298 K": 2.4}, "PBE0-D3(BJ)_entropy_at_298_K_J_per_mol_K": 162, "ωB97M-V_Gibbs_energy_at_1_bar_kJ_per_mol": {"298 K": 8, "500 K": -26, "700 K": -59}, "D3(BJ)_dispersion's_part_of_PBE0's_value_kJ_per_mol": 8.8}, "the_broken_bond_in_PBE0-D3(BJ)": {"ligand": "CO", "distances_Å": {"Pt–C": 1.932}, "bond_order": 0.74, "relaxed_force_constant_N_per_m": 241, "ligand's_intrinsic_charge_e": -0.26, "ligand's_Bader_charge_e": -0.13, "electronic_energy_to_part_the_unrelaxed_fragments_kJ_per_mol": 175, "their_relaxation_afterwards_kJ_per_mol": {"the rest": -95, "the ligand": -1}}, "ceilings_on_the_rate": {"method": "A rough ceiling, as no path was searched: the equilibrium constant, times the rate at which the two products would rejoin if every collision of hard spheres 5 Å across did so, and at most kT/h. A barrier to rejoining, a change of spin or the need to line up makes the real rate lower, perhaps by powers of ten. It's the forward rate alone, in the high-pressure limit, so a small molecule at a reactor's pressure can be far slower, and a surface far faster. The rates aren't checked against measurements, and an error of 10 kJ/mol changes one 8-fold at 300 °C. The methods share their entropies, whose error can be tenfold too, and isn't in the spread.", "200 °C": {"log10_of_the_rate_per_s": {"ωB97M-V": 12.3, "PBE0-D3(BJ)": 10.2, "r²SCAN-D4": 9.2, "ωB97M(2)": 10.9, "CCSD(T)": 12.5}, "spread_across_methods_in_powers_of_ten": 3.2, "in_ωB97M-V": {"set_by": "the products' parting", "ΔH_kJ_per_mol": 55, "log10_of_the_prefactor_of_exp(−ΔH/RT)_per_s": 18.3}}, "300 °C": {"log10_of_the_rate_per_s": {"ωB97M-V": 13.1, "PBE0-D3(BJ)": 11.6, "r²SCAN-D4": 10.8, "ωB97M(2)": 12.2, "CCSD(T)": 13.1}, "spread_across_methods_in_powers_of_ten": 2.3, "at the cap that kT/h sets": ["ωB97M-V", "CCSD(T)"]}, "400 °C": {"log10_of_the_rate_per_s": {"ωB97M-V": 13.1, "PBE0-D3(BJ)": 12.6, "r²SCAN-D4": 11.9, "ωB97M(2)": 13.1, "CCSD(T)": 13.1}, "spread_across_methods_in_powers_of_ten": 1.2, "at the cap that kT/h sets": ["ωB97M-V", "CCSD(T)"]}}, "species": [{"species": "Pt(CO)3(PH3)", "name": "tricarbonyl(phosphine)platinum", "formula": "C3H3O3PPt", "spin": "singlet", "starts_relaxed": {"by the learned potential": 16, "by DFT, until clearly higher": 2}, "in_PBE0-D3(BJ)": {"bonds_to_the_centre": [{"ligand": "CO", "count": 3, "distances_Å": {"Pt–C": 1.932}, "bond_order": 0.74, "relaxed_force_constant_N_per_m": 241, "ligand's_intrinsic_charge_e": -0.26}, {"ligand": "PH3", "count": 1, "distances_Å": {"Pt–P": 2.343}, "bond_order": 0.34, "relaxed_force_constant_N_per_m": 121, "ligand's_intrinsic_charge_e": 0.1}], "angles_degrees": {"C–Pt–C": [113], "C–Pt–P": [105]}, "centre's_charge_e": {"intrinsic": 0.68, "Bader": 0.14}, "dipole_moment_D": 3.23, "highest_filled_level_eV": -6.92, "orbital_gap_eV": 5.83, "zero_point_energy_kJ_per_mol": 134.1, "entropy_at_298_K_J_per_mol_K": 434, "strongest_harmonic_infrared_bands_[cm⁻¹,km/mol]": [[382, 67], [1019, 236], [2114, 2281], [2163, 300], [2453, 111]], "atoms_Å": "Pt 0.000 0.000 0.000; C -1.119 -1.572 -0.092; O -1.785 -2.494 -0.147; C -0.064 1.074 -1.605; O -0.108 1.708 -2.548; C -0.257 1.028 1.616; O -0.413 1.635 2.565; P 2.197 -0.805 0.123; H 3.133 -0.460 -0.873; H 3.003 -0.491 1.236; H 2.442 -2.194 0.118"}}, {"species": "Pt(CO)2(PH3)", "name": "dicarbonyl(phosphine)platinum", "formula": "C2H3O2PPt", "spin": "singlet", "starts_relaxed": {"by the learned potential": 16, "by DFT, until clearly higher": 1}, "in_PBE0-D3(BJ)": {"bonds_to_the_centre": [{"ligand": "CO", "count": 2, "distances_Å": {"Pt–C": 1.9}, "bond_order": 0.85, "relaxed_force_constant_N_per_m": 288, "ligand's_intrinsic_charge_e": -0.21}, {"ligand": "PH3", "count": 1, "distances_Å": {"Pt–P": 2.303}, "bond_order": 0.41, "relaxed_force_constant_N_per_m": 142, "ligand's_intrinsic_charge_e": 0.11}], "angles_degrees": {"C–Pt–C": [130], "C–Pt–P": [114, 115]}, "centre's_charge_e": {"intrinsic": 0.31, "Bader": 0.06}, "dipole_moment_D": 3.47, "highest_filled_level_eV": -6.73, "orbital_gap_eV": 4.48, "zero_point_energy_kJ_per_mol": 112.6, "entropy_at_298_K_J_per_mol_K": 398, "strongest_harmonic_infrared_bands_[cm⁻¹,km/mol]": [[422, 36], [1012, 208], [2101, 1498], [2147, 472], [2442, 100]], "atoms_Å": "Pt 0.000 0.000 0.000; C 0.589 1.727 0.530; O 0.933 2.770 0.837; C -1.309 -0.516 -1.276; O -2.094 -0.814 -2.048; P 1.068 -1.735 1.073; H 2.335 -2.104 0.572; H 1.438 -1.633 2.431; H 0.525 -3.037 1.147"}}, {"species": "CO", "name": "carbon monoxide", "formula": "CO", "smiles": "[C-]#[O+]", "spin": "singlet"}], "run_times": ["search over shapes, conformers and spins, with the learned potential OrbMol-v2, 3 runs (2 to 11 atoms): 11 to 26 s each on 4 vCPUs (Intel Xeon).", "PBE0-D3(BJ) relaxations and vibrations, in the DFT code (11 atoms): 512 s on 8 vCPUs (AMD EPYC).", "single points in four functionals, with PBE0's charges and bond orders, in the DFT code (11 atoms): 78 s on 8 vCPUs (AMD EPYC).", "PBE0-D3(BJ) relaxations and vibrations, in the DFT code, 2 runs (2 to 9 atoms): 6 to 359 s each on 4 vCPUs (AMD EPYC).", "single points in four functionals, with PBE0's charges and bond orders, in the DFT code, 2 runs (2 to 9 atoms): 9 to 128 s each on 4 vCPUs (AMD EPYC).", "PBE0 single points without and with spin–orbit coupling, in the DFT code, 3 runs (2 to 11 atoms): 3 to 10 s each on 4 vCPUs (AMD EPYC).", "CCSD(T) in a triple-zeta basis, and MP2 in a quadruple-zeta one, in the DFT code, 2 runs (9 to 11 atoms): 67 to 324 s each on 16 vCPUs (AMD EPYC).", "CCSD(T) in a triple-zeta basis, and MP2 in a quadruple-zeta one, in the DFT code (2 atoms): 3 s on 4 vCPUs (AMD EPYC).", "PBE0-D3(BJ) single points of the two unrelaxed fragments, in the DFT code (9 atoms): 10 s on 4 vCPUs (AMD EPYC)."]}